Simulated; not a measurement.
{"formula": "TiN", "space_group": "Fm-3m", "property": "the optical frequencies, with the atoms that move in each", "method": {"name": "lattice dynamics at Γ, starting from the crystal as relaxed in optB88-vdW", "program": "VASP 6.6.1", "run_in": "optB88-vdW", "as_run": ["VASP calculated the vibrations at Γ from displacements in optB88-vdW, for the relaxed crystal."], "in_general": "The harmonic frequencies at the zone centre of the primitive cell are calculated in the ground state's own method and magnetic order, for a metal or an insulator. They leave out the longitudinal shift, anharmonicity and the rest of the zone, so they can't show that a crystal is stable. Against 15 or more crystals' measurements, r²SCAN's and HSE06's highest frequency was typically 2 or 3% off, more if soft. Our DFT code gives the force constants, or VASP the forces on displaced atoms, from which our own scripts take them. The scripts impose the crystal's symmetry and the acoustic sum rule, and find the modes."}, "notes": ["VASP calculated the vibrations at Γ from displacements in optB88-vdW, for the relaxed crystal."], "values": {"lowest_optical_vibration_at_Γ_in_cm⁻¹": 515, "highest_vibration_at_Γ_without_the_longitudinal_shift_in_cm⁻¹": 515}, "structure": {"cell": {"a": 4.243}, "sites": [["Ti", "4a", 0, 0, 0], ["N", "4b", 0.5, 0.5, 0.5]], "relaxed_in": "optB88-vdW", "starting_structure": "a measured one from the Crystallography Open Database"}, "notes_on_the_results": {"notes": ["Optical vibrations at Γ in cm⁻¹: 515 (×3). Its kinetic energy is 77% N and 23% Ti.", "Each element's frequency in cm⁻¹, if one of its atoms moved in every primitive cell, all in step, with the other atoms held, as a root mean square over sites and directions: Ti 245 and N 453. That leaves out the forces between an atom and its own copies, the nearest 3.0 Å away, so an atom that moved alone could be far faster. The root mean square of all the frequencies at Γ, with the three acoustic ones as zero, is 364 cm⁻¹."]}, "run_times": {"this_calculation": ["VASP, optB88-vdW forces in one displaced cell for Γ phonons, 2 runs (2 atoms, 22×22×22 k-mesh): 70 to 74 s each on 16 vCPUs (Intel Xeon)."]}}